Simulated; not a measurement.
{"formula": "ICl", "space_group": "P2_1/c", "property": "relaxed structure and ground state", "method": {"name": "B3LYP", "program": "dft", "in_general": "The crystal is relaxed with density functional theory in a plane-wave PAW code, using B3LYP, a hybrid functional that was fitted to molecules, with a fifth of exact exchange, with spin. DFT starts from a learned potential's guess (PET-MAD or PET-OMat) where that lies near the starting structure, and from the starting structure too where the guess goes far. A few collinear magnetic orders are tried wherever a moment survives, and the relaxation keeps the starting symmetry unless such an order lowers it. All this is at 0 K, for perfectly ordered crystals, without zero-point energy, spin–orbit coupling, a Hubbard U or long-range dispersion forces. Here r²SCAN relaxes each crystal first and searches its magnetic orders. B3LYP then relaxes it again on a coarser k-mesh, and its energy is corrected to the usual mesh by the change that r²SCAN shows between the two. In HSE06, where we tested it, that leaves an error of about 2 meV per atom in an insulator, and up to 20 in a metal. Where both functionals give a crystal no moments and a gap of over 0.15 eV, and r²SCAN shows that the coarser mesh displaces its structure, that is corrected in the same way."}, "caution": "Some of these results are doubtful; see the notes after them.", "values": {"volume_Å3_per_atom": 117.96, "density_g_per_cm3": 1.14, "formation_energy_eV_per_atom": -0.139, "band_gap_eV": 3.49, "least_direct_gap_eV": 3.49, "magnetic_order": "none"}, "structure": {"cell": {"a": 18.602, "b": 8.531, "c": 12.088, "beta": 100.26}, "sites": [["I", "4e", 0.2343, 0.148, 0.1326], ["I", "4e", 0.2911, 0.4512, 0.874], ["Cl", "4e", 0.1877, 0.2749, 0.4323], ["Cl", "4e", 0.3769, 0.8604, 0.3308]], "relaxed_in": "B3LYP", "starting_structure": "a measured one from the Crystallography Open Database", "before_relaxation": {"space_group": "P2_1/c", "cell": {"a": 12.357, "b": 4.38, "c": 11.9, "beta": 117.45}, "sites": [["I", "4e", 0.179, 0.134, 0.091], ["I", "4e", 0.297, 0.632, 0.861], ["Cl", "4e", 0.084, 0.152, 0.378], ["Cl", "4e", 0.462, 0.642, 0.342]]}}, "measured": ["The calculation began from the structure of COD 9008992 (Wyckoff, Crystal Structures, volume 1, 1963)."], "notes_on_the_results": {"notes": ["Relaxed ICl: space group P2_1/c, 16 atoms in the primitive cell, 117.96 Å³ per atom, 1.14 g/cm³", "Neighbours: I1 has 1 Cl at 2.51 Å and 1 I at 3.04 Å (Cl–I–I 179°). I2 has 2 Cl at 2.39 and 2.90 Å and 1 I at 3.04 Å. Cl1 has 2 I at 2.51 and 2.90 Å (106° apart). Cl2 has 1 I at 2.39 Å.", "The strongest bonds, judged by their lengths, form chains, and the shortest contact between those is Cl–Cl at 6.06 Å.", "DFT ends in this structure both from the starting structure and from a learned potential's guess. Those two relaxations were in r²SCAN, from whose result B3LYP went on.", "Formation energy: −0.139 eV per atom, from solid I₂ (space group Cmce) and Cl₂ molecules.", "Magnetism: no moments.", "r²SCAN had relaxed the crystal to 37.33 Å³ per atom.", "Band gap (B3LYP): 3.49 eV, direct, at the zone-boundary point k = (0.5, 0, 0). The valence bands are as high at Γ, to within 0.01 eV. On this structure r²SCAN's gap is 2.37 eV, and direct. Here k is in the reciprocal axes of the conventional cell."], "on_the_method": {"caveats": ["Its layers, chains or molecules are all but unbound in this functional, so its volume probably depends on where the relaxation stopped."]}}, "run_times": {"this_calculation": ["r²SCAN single point, 3 runs (16 atoms): from 13 s (4 k-points) to 17 s (24 k-points, spin-polarised) on 4 vCPUs (AMD EPYC), summing to 45 s.", "r²SCAN single point (16 atoms, 24 k-points): 11 s on 16 vCPUs (AMD EPYC).", "r²SCAN relaxation, 4 runs (16 atoms): from 8 s (15 k-points, 6 steps) to 20 s (18 k-points, 12 steps) on 16 vCPUs (AMD EPYC), summing to 56 s.", "B3LYP relaxation, 2 runs (16 atoms): 45 s (4 k-points, 2 steps) and 9.2 min (15 k-points, 25 steps) on 16 vCPUs (AMD EPYC).", "r²SCAN single point with band energies, 2 runs (16 atoms, 9 k-points): 37 s (bands at 33 k-points) and 41 s (bands at 32 k-points) on 16 vCPUs.", "B3LYP single point with band energies (16 atoms, 4 k-points, bands at 4 k-points): 44 s on 32 vCPUs (AMD EPYC).", "Together these used 3.8 vCPU-hours."]}}